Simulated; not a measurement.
{"formula": "Ag2CdGeTe2Se2", "space_group": "C2", "property": "band gap", "method": {"name": "HSE06, without phonons or spin–orbit coupling, but for the values that name the coupling", "program": "dft", "known_error": "In our tests on 80 compounds of Cu or Ag, HSE06 missed the measured gap by 0.35 eV on average, and was usually too narrow."}, "notes": ["The change that spin–orbit coupling makes to the gap is from HSE06 made self-consistent with it.", "The remaining notes are on the crystal's structure and ground state.", "The ground state's two gaps alone don't show whether spin–orbit coupling has inverted the bands."], "values": {"band_gap_eV": 0.8, "gap_type": "direct", "valence_top_at": "Γ", "conduction_bottom_at": "Γ", "least_direct_gap_eV": 0.8, "band_gap_with_spin_orbit_eV": 0.63, "least_direct_gap_with_spin_orbit_eV": 0.63}, "structure": {"cell": {"a": 13.625, "b": 6.096, "c": 6.067, "beta": 115.02}, "sites": [["Ag", "4c", 0.2481, 0, 0.2837], ["Cd", "2a", 0, 0.5347, 0], ["Ge", "2b", 0, 0.0522, 0.5], ["Te", "4c", 0.1307, 0.7986, 0.8459], ["Se", "4c", 0.114, 0.2608, 0.3693]], "relaxed_in": "r²SCAN+rVV10", "starting_structure": "a calculated one from the Open Quantum Materials Database"}, "ground_state": {"method": "r²SCAN+rVV10", "program": "dft", "energy_above_hull_meV_per_atom": 34, "band_gap_eV": 0.33, "band_gap_with_spin_orbit_eV": 0.22, "magnetic_order": "none"}, "run_times": {"this_property": ["HSE06 single point with band energies, 3 runs (8 atoms): from 29 s (50 k-points, bands at 2 k-points) to 47 s (32 k-points, bands at 1 k-point) on 16 vCPUs, summing to 1.8 min.", "HSE06 single point, 3 runs (8 atoms): from 44 s (32 k-points) to 60 s (75 k-points) on 16 vCPUs (AMD EPYC), summing to 2.6 min.", "HSE06+SOC single point with band energies, 4 runs (8 atoms, 50 k-points): from 3.0 min (bands at 10 k-points) to 8.0 min (bands at 9 k-points) on 32 vCPUs, summing to 21 min.", "Together these used 12 vCPU-hours."]}}